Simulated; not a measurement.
{"formula": "Rb2AgEuF6", "space_group": "P-1", "property": "effective masses", "method": {"name": "r²SCAN without spin–orbit coupling or phonons, as the bare bands' conductivity masses, averaged over each edge's carriers at 300 K", "program": "The DFT code and BoltzTraP2 26.3.1"}, "notes": ["A carrier's mass is the harmonic mean over directions.", "The distance to the next band is the least at one k-point, among the states within 0.1 eV of the edge.", "A density-of-states mass is that of one band with both spins which would hold as many carriers.", "Spin–orbit coupling on its heavy atoms can change the masses markedly.", "The moments are held in their order, which a real crystal may have lost at 300 K. Another order, even of nearly the same energy, can halve or double a heavy mass.", "Coordinates of k are in the reciprocal axes of the conventional cell.", "The remaining notes are on the crystal's structure and ground state.", "r²SCAN puts Eu's filled 4f levels too high, which narrows the gap of a compound of divalent Eu or closes it, and its volume can be 5% too small. It also binds trivalent Eu too weakly, by about 0.6 eV for each Eu atom beyond its usual error, in our test against measurement.", "Beside the open 4f shell of trivalent Ce, Eu or Yb, the gap in r²SCAN usually opens at the 4f levels, and was 4 to 8 times too narrow in our tests on five oxides.", "r²SCAN can choose the wrong magnetic order, or give one to a crystal that really has none."], "caution": "Some of these results are doubtful; see the notes after them.", "values": {"electron_mass_mₑ": 9.7, "electron_masses_by_direction_mₑ": {"at 11° from [101]": 8.0, "at 22° from [11−1]": 10, "at 13° from [1−1−1]": 12}, "electron_density_of_states_mass_mₑ": 7.8, "effective_density_of_conduction_states_at_300_K_per_cm3": 5.5e+20, "conduction_bottom_at": "zone-boundary point k = (0.5, 0.5, 0.5)", "distance_to_the_next_conduction_band_of_its_spin_eV": 3.1, "distance_to_the_conduction_bottom_of_the_other_spin_eV": 3.22, "hole_mass_mₑ": 2.5, "hole_masses_by_direction_mₑ": {"at 12° from [1−11]": 1.8, "at 11° from [11−1]": 2.0, "at 2° from [1−1−1]": 5.6}, "hole_density_of_states_mass_mₑ": 4.3, "effective_density_of_valence_states_at_300_K_per_cm3": 2.3e+20, "valence_top_at": "zone-boundary point k = (0.5, 0.5, 0.5)", "distance_to_the_next_valence_band_of_its_spin_eV": 0.0, "distance_to_the_valence_top_of_the_other_spin_eV": 0.25}, "structure": {"cell": {"a": 6.357, "b": 6.366, "c": 6.378, "alpha": 61.39, "beta": 61, "gamma": 62.03}, "sites": [["Rb", "2i", 0.2553, 0.2381, 0.2421], ["Ag", "1a", 0, 0, 0], ["Eu", "1h", 0.5, 0.5, 0.5], ["F", "2i", 0.1795, 0.3417, 0.7663], ["F", "2i", 0.3047, 0.8004, 0.6788], ["F", "2i", 0.3057, 0.7653, 0.2141]], "relaxed_in": "r²SCAN", "starting_structure": "a calculated one, made by putting other elements into a structure from the Materials Project or the Crystallography Open Database and relaxing it with the learned potential PET-OMat"}, "ground_state": {"method": "r²SCAN", "program": "dft", "energy_above_hull_meV_per_atom": 52, "magnetic_order": "ferromagnetic", "kind_of_order_is_decided_in_this_method": false}, "notes_on_the_results": {"notes": ["The gap of these bands, 0.26 eV, is well under HSE06's, 2.71, so their edges may be other states than the real ones, or have other shapes.", "The remaining notes are on the crystal's structure and ground state.", "The crystal's relaxation began in space group I4/m with 10 atoms in the primitive cell, and didn't keep that symmetry.", "Its Eu has a moment of about 6 μB, which marks it as trivalent, or nearly so. The real trivalent ion has no moment in its ground state, since its orbital moment, which is left out here, cancels its spin. r²SCAN also puts its one empty majority-spin 4f level at or just above the Fermi level, which closes any real gap or makes it far too narrow.", "The magnetic order is undecided, since the lowest states are too close to rank with confidence.", "The gap depends on the order: in r²SCAN and on the same k-points, another state, with opposed spins and no net moment, has a gap that is 0.12 eV wider."], "on_the_method": {"known_error": "We have no test on magnets or on bands as narrow as its electrons', whose masses depend strongly on the functional, and whose real carriers often hop as small polarons."}}, "run_times": {"this_property": ["r²SCAN single point with band energies, 5 runs (10 atoms, 6×6×6 k-mesh, spin-polarised): from 16 s (bands at 265 k-points) to 48 s (bands at 172 k-points) on 16 vCPUs, summing to 2.4 min.", "BoltzTraP2, band interpolation and Boltzmann transport (10 atoms, 5 bands, 693 irreducible k-points): 13 s on 4 vCPUs (AMD EPYC).", "Together these used 39 vCPU-minutes."]}}